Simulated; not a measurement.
{"material": "amorphous Hf₀.₆Ta₀.₄O₁.₆N₀.₄ on 4H-SiC", "family": "amorphous insulators on GaN and silicon carbide", "design": {"channel": "4H-SiC", "host": "Hf", "guest": "Ta", "share": 0.4, "nitrogen": 0.2}, "what": "one periodic stack of amorphous Hf₀.₆Ta₀.₄O₁.₆N₀.₄ and 4H-SiC(0001), with two interfaces", "formula": "Hf19Ta13C120H24N15O60Si120", "method": "Quenched from the melt with the learned potential PET-MAD, and partly relaxed in r²SCAN with the channel's inner planes held. The barriers use this stack's line-up, HSE06 edges for the channel, and dielectric-dependent PBE0 edges for the vibrating glass. The channel is two mirrored halves, whose backs are capped with hydrogen and face each other across a gap.", "check_against_measurements": {"summary": "Barriers for holes were compared with 18 photoemission values from three groups, mostly of simple oxides on GaN. A change of insulator within one group's values was 0.63 eV off, against 1.03 eV for predicting no change, but among the metal oxides alone it was hardly better than predicting no change. Barriers for electrons failed the same check (1.6 eV off, no better than no change), and oxynitrides, the interface's own dipole and the other properties are unchecked.", "properties": {"barrier for holes": {"bar": "missed, with an error in a change of 0.63 eV, where 0.5 was allowed and predicting no change gives 1.03", "least_change_taken_as_resolved": "0.65 eV"}}, "failed": {"barrier for electrons": "an error in a change of 1.63 eV, against a bar of 0.50 and 1.60 for predicting no change"}}, "known_limit": "Against 12 measured cases on GaN and SiC, ten of this method's conduction edges were within about 0.8 eV, as often high as low. MgO's was about 3 eV too low, and that of an oxide of Al and Ti 1.5 eV too high. So a change in the barrier for electrons between insulators was no better than predicting none.", "caveats": ["By our own rule, a cell is partly crystallised if its cations' strongest Bragg peak is over half a perfect crystal's. Glassy ones have 0.15 to 0.4 of it, and some lie between.", "The hybrid's gaps of these glasses can miss those of real films by about 2 eV either way. Silica's is 9.9 eV against a measured 8.9 (Afanas'ev and Stesmans, 2000), and MgO's barriers on GaN are 2.3 eV for holes and 0.1 for electrons, against a measured 1.2 and 2.8 (Supardan and colleagues, 2019)."], "against_photoemission": "This very pair wasn't compared. In the check's HfO₂ on 4H-SiC, the insulator's conduction edge over the channel's valence edge is 0.23 eV above one group's measured value, and the barrier for holes is 0.57 eV above one group's measured value. Nitrogen moves the valence edge, and this design may miss by another amount.", "quench_ps": 13.8, "partly_crystallised": false, "strongest_bragg_peak_of_the_cations": 0.25, "barriers_ev": {"electrons": -0.085, "holes": 1.363}, "r2scan_gap_at_one_k_point_ev": 2.545, "largest_force_left_ev_angstrom": 0.067, "structure_from_learned_potential": {"lattice_angstrom": [[9.228, 5.328, 0.0], [-9.228, 5.328, 0.0], [0.0, 0.0, 43.617]], "sites_fractional": [["Si", 0.9975, 0.5042, 0.6267], ["Si", 0.1615, 0.8351, 0.6289], ["Si", 0.9943, 0.0022, 0.629], ["Si", 0.165, 0.3373, 0.6293], ["Si", 0.3299, 0.6704, 0.6303], ["Si", 0.331, 0.1713, 0.63], ["Si", 0.4966, 0.5017, 0.6271], ["Si", 0.6606, 0.8314, 0.6276], ["Si", 0.4987, 0.001, 0.6264], ["Si", 0.6659, 0.3327, 0.6281], ["Si", 0.8298, 0.6693, 0.6291], ["Si", 0.8291, 0.1691, 0.6253], ["C", 0.1659, 0.671, 0.6138], ["C", 0.3301, 0.0032, 0.6152], ["C", 0.164, 0.1688, 0.615], ["C", 0.331, 0.5033, 0.6143], ["C", 0.496, 0.8323, 0.6134], ["C", 0.4986, 0.3346, 0.6146], ["C", 0.664, 0.6672, 0.6136], ["C", 0.8279, 0.9991, 0.6136], ["C", 0.663, 0.1682, 0.6121], ["C", 0.8297, 0.5024, 0.614], ["C", 0.996, 0.8357, 0.6143], ["C", 0.9995, 0.3366, 0.6132], ["Si", 0.1671, 0.6677, 0.5707], ["Si", 0.3323, 0.0007, 0.5711], ["Si", 0.1663, 0.167, 0.5712], ["Si", 0.3326, 0.5008, 0.5709], ["Si", 0.499, 0.8324, 0.5704], ["Si", 0.4996, 0.3332, 0.5708], ["Si", 0.6664, 0.6668, 0.5705], ["Si", 0.8323, 0.9993, 0.5704], ["Si", 0.666, 0.167, 0.5697], ["Si", 0.8326, 0.5006, 0.5706], ["Si", 0.9992, 0.8336, 0.571], ["Si", 0.0007, 0.3342, 0.5703], ["C", 0.1667, 0.5, 0.5563], ["C", 0.3333, 0.8333, 0.5563], ["C", 0.1667, 1.0, 0.5563], ["C", 0.3333, 0.3333, 0.5563], ["C", 0.5, 0.6667, 0.5563], ["C", 0.5, 0.1667, 0.5563], ["C", 0.6667, 0.5, 0.5563], ["C", 0.8333, 0.8333, 0.5563], ["C", 0.6667, 1.0, 0.5563], ["C", 0.8333, 0.3333, 0.5563], ["C", 0.0, 0.6667, 0.5563], ["C", 0.0, 0.1667, 0.5563], ["Si", 0.1667, 0.5, 0.5128], ["Si", 0.3333, 0.8333, 0.5128], ["Si", 0.1667, 1.0, 0.5128], ["Si", 0.3333, 0.3333, 0.5128], ["Si", 0.5, 0.6667, 0.5128], ["Si", 0.5, 0.1667, 0.5128], ["Si", 0.6667, 0.5, 0.5128], ["Si", 0.8333, 0.8333, 0.5128], ["Si", 0.6667, 1.0, 0.5128], ["Si", 0.8333, 0.3333, 0.5128], ["Si", 0.0, 0.6667, 0.5128], ["Si", 0.0, 0.1667, 0.5128], ["C", 0.1667, 0.6667, 0.4984], ["C", 0.3333, 0.0, 0.4984], ["C", 0.1667, 0.1667, 0.4984], ["C", 0.3333, 0.5, 0.4984], ["C", 0.5, 0.8333, 0.4984], ["C", 0.5, 0.3333, 0.4984], ["C", 0.6667, 0.6667, 0.4984], ["C", 0.8333, 0.0, 0.4984], ["C", 0.6667, 0.1667, 0.4984], ["C", 0.8333, 0.5, 0.4984], ["C", 0.0, 0.8333, 0.4984], ["C", 0.0, 0.3333, 0.4984], ["Si", 0.1667, 0.6667, 0.4551], ["Si", 0.3333, 0.0, 0.4551], ["Si", 0.1667, 0.1667, 0.4551], ["Si", 0.3333, 0.5, 0.4551], ["Si", 0.5, 0.8333, 0.4551], ["Si", 0.5, 0.3333, 0.4551], ["Si", 0.6667, 0.6667, 0.4551], ["Si", 0.8333, 0.0, 0.4551], ["Si", 0.6667, 0.1667, 0.4551], ["Si", 0.8333, 0.5, 0.4551], ["Si", 0.0, 0.8333, 0.4551], ["Si", 0.0, 0.3333, 0.4551], ["C", 1.0, 0.5, 0.4408], ["C", 0.1667, 0.8333, 0.4408], ["C", 0.0, 0.0, 0.4408], ["C", 0.1667, 0.3333, 0.4408], ["C", 0.3333, 0.6667, 0.4408], ["C", 0.3333, 0.1667, 0.4408], ["C", 0.5, 0.5, 0.4408], ["C", 0.6667, 0.8333, 0.4408], ["C", 0.5, 1.0, 0.4408], ["C", 0.6667, 0.3333, 0.4408], ["C", 0.8333, 0.6667, 0.4408], ["C", 0.8333, 0.1667, 0.4408], ["Si", 1.0, 0.5, 0.3974], ["Si", 0.1667, 0.8333, 0.3974], ["Si", 0.0, 0.0, 0.3974], ["Si", 0.1667, 0.3333, 0.3974], ["Si", 0.3333, 0.6667, 0.3974], ["Si", 0.3333, 0.1667, 0.3974], ["Si", 0.5, 0.5, 0.3974], ["Si", 0.6667, 0.8333, 0.3974], ["Si", 0.5, 1.0, 0.3974], ["Si", 0.6667, 0.3333, 0.3974], ["Si", 0.8333, 0.6667, 0.3974], ["Si", 0.8333, 0.1667, 0.3974], ["C", 0.1667, 0.6667, 0.3829], ["C", 0.3333, 0.0, 0.3829], ["C", 0.1667, 0.1667, 0.3829], ["C", 0.3333, 0.5, 0.3829], ["C", 0.5, 0.8333, 0.3829], ["C", 0.5, 0.3333, 0.3829], ["C", 0.6667, 0.6667, 0.3829], ["C", 0.8333, 0.0, 0.3829], ["C", 0.6667, 0.1667, 0.3829], ["C", 0.8333, 0.5, 0.3829], ["C", 0.0, 0.8333, 0.3829], ["C", 0.0, 0.3333, 0.3829], ["H", 0.1667, 0.6667, 0.3584], ["H", 0.3333, 0.0, 0.3584], ["H", 0.1667, 0.1667, 0.3584], ["H", 0.3333, 0.5, 0.3584], ["H", 0.5, 0.8333, 0.3584], ["H", 0.5, 0.3333, 0.3584], ["H", 0.6667, 0.6667, 0.3584], ["H", 0.8333, 0.0, 0.3584], ["H", 0.6667, 0.1667, 0.3584], ["H", 0.8333, 0.5, 0.3584], ["H", 0.0, 0.8333, 0.3584], ["H", 0.0, 0.3333, 0.3584], ["Si", 0.0012, 0.5049, 0.9995], ["Si", 0.172, 0.8421, 0.9986], ["Si", 0.0035, 0.0036, 0.9995], ["Si", 0.1679, 0.3361, 0.0005], ["Si", 0.3361, 0.6686, 0.998], ["Si", 0.3353, 0.1701, 0.0], ["Si", 0.5039, 0.5049, 0.998], ["Si", 0.6708, 0.8372, 0.9988], ["Si", 0.5049, 0.0049, 0.0002], ["Si", 0.6725, 0.3385, 0.0016], ["Si", 0.8349, 0.668, 0.9987], ["Si", 0.8375, 0.1672, 0.0021], ["C", 0.1699, 0.6711, 0.0127], ["C", 0.3375, 0.0046, 0.0145], ["C", 0.1679, 0.1696, 0.0144], ["C", 0.3364, 0.5029, 0.0135], ["C", 0.502, 0.8349, 0.0132], ["C", 0.5034, 0.3379, 0.0135], ["C", 0.6686, 0.6695, 0.0134], ["C", 0.8366, 0.001, 0.0148], ["C", 0.671, 0.1702, 0.0147], ["C", 0.8371, 0.5044, 0.0152], ["C", 0.0022, 0.8363, 0.0134], ["C", 0.0024, 0.3382, 0.0142], ["Si", 0.1674, 0.6676, 0.057], ["Si", 0.3337, 0.0005, 0.0576], ["Si", 0.1666, 0.1669, 0.0577], ["Si", 0.3343, 0.5009, 0.0573], ["Si", 0.4999, 0.833, 0.0571], ["Si", 0.5005, 0.3345, 0.0574], ["Si", 0.6668, 0.667, 0.0571], ["Si", 0.8339, 0.9995, 0.0579], ["Si", 0.6671, 0.1671, 0.0581], ["Si", 0.8343, 0.5012, 0.058], ["Si", 0.0003, 0.8338, 0.0571], ["Si", 0.0006, 0.3346, 0.0578], ["C", 0.1667, 0.5, 0.072], ["C", 0.3333, 0.8333, 0.072], ["C", 0.1667, 1.0, 0.072], ["C", 0.3333, 0.3333, 0.072], ["C", 0.5, 0.6667, 0.072], ["C", 0.5, 0.1667, 0.072], ["C", 0.6667, 0.5, 0.072], ["C", 0.8333, 0.8333, 0.072], ["C", 0.6667, 1.0, 0.072], ["C", 0.8333, 0.3333, 0.072], ["C", 0.0, 0.6667, 0.072], ["C", 0.0, 0.1667, 0.072], ["Si", 0.1667, 0.5, 0.1155], ["Si", 0.3333, 0.8333, 0.1155], ["Si", 0.1667, 1.0, 0.1155], ["Si", 0.3333, 0.3333, 0.1155], ["Si", 0.5, 0.6667, 0.1155], ["Si", 0.5, 0.1667, 0.1155], ["Si", 0.6667, 0.5, 0.1155], ["Si", 0.8333, 0.8333, 0.1155], ["Si", 0.6667, 1.0, 0.1155], ["Si", 0.8333, 0.3333, 0.1155], ["Si", 0.0, 0.6667, 0.1155], ["Si", 0.0, 0.1667, 0.1155], ["C", 0.1667, 0.6667, 0.1299], ["C", 0.3333, 0.0, 0.1299], ["C", 0.1667, 0.1667, 0.1299], ["C", 0.3333, 0.5, 0.1299], ["C", 0.5, 0.8333, 0.1299], ["C", 0.5, 0.3333, 0.1299], ["C", 0.6667, 0.6667, 0.1299], ["C", 0.8333, 0.0, 0.1299], ["C", 0.6667, 0.1667, 0.1299], ["C", 0.8333, 0.5, 0.1299], ["C", 0.0, 0.8333, 0.1299], ["C", 0.0, 0.3333, 0.1299], ["Si", 0.1667, 0.6667, 0.1732], ["Si", 0.3333, 0.0, 0.1732], ["Si", 0.1667, 0.1667, 0.1732], ["Si", 0.3333, 0.5, 0.1732], ["Si", 0.5, 0.8333, 0.1732], ["Si", 0.5, 0.3333, 0.1732], ["Si", 0.6667, 0.6667, 0.1732], ["Si", 0.8333, 0.0, 0.1732], ["Si", 0.6667, 0.1667, 0.1732], ["Si", 0.8333, 0.5, 0.1732], ["Si", 0.0, 0.8333, 0.1732], ["Si", 0.0, 0.3333, 0.1732], ["C", 1.0, 0.5, 0.1875], ["C", 0.1667, 0.8333, 0.1875], ["C", 0.0, 0.0, 0.1875], ["C", 0.1667, 0.3333, 0.1875], ["C", 0.3333, 0.6667, 0.1875], ["C", 0.3333, 0.1667, 0.1875], ["C", 0.5, 0.5, 0.1875], ["C", 0.6667, 0.8333, 0.1875], ["C", 0.5, 1.0, 0.1875], ["C", 0.6667, 0.3333, 0.1875], ["C", 0.8333, 0.6667, 0.1875], ["C", 0.8333, 0.1667, 0.1875], ["Si", 1.0, 0.5, 0.2309], ["Si", 0.1667, 0.8333, 0.2309], ["Si", 0.0, 0.0, 0.2309], ["Si", 0.1667, 0.3333, 0.2309], ["Si", 0.3333, 0.6667, 0.2309], ["Si", 0.3333, 0.1667, 0.2309], ["Si", 0.5, 0.5, 0.2309], ["Si", 0.6667, 0.8333, 0.2309], ["Si", 0.5, 1.0, 0.2309], ["Si", 0.6667, 0.3333, 0.2309], ["Si", 0.8333, 0.6667, 0.2309], ["Si", 0.8333, 0.1667, 0.2309], ["C", 0.1667, 0.6667, 0.2454], ["C", 0.3333, 0.0, 0.2454], ["C", 0.1667, 0.1667, 0.2454], ["C", 0.3333, 0.5, 0.2454], ["C", 0.5, 0.8333, 0.2454], ["C", 0.5, 0.3333, 0.2454], ["C", 0.6667, 0.6667, 0.2454], ["C", 0.8333, 0.0, 0.2454], ["C", 0.6667, 0.1667, 0.2454], ["C", 0.8333, 0.5, 0.2454], ["C", 0.0, 0.8333, 0.2454], ["C", 0.0, 0.3333, 0.2454], ["H", 0.1667, 0.6667, 0.2699], ["H", 0.3333, 0.0, 0.2699], ["H", 0.1667, 0.1667, 0.2699], ["H", 0.3333, 0.5, 0.2699], ["H", 0.5, 0.8333, 0.2699], ["H", 0.5, 0.3333, 0.2699], ["H", 0.6667, 0.6667, 0.2699], ["H", 0.8333, 0.0, 0.2699], ["H", 0.6667, 0.1667, 0.2699], ["H", 0.8333, 0.5, 0.2699], ["H", 0.0, 0.8333, 0.2699], ["H", 0.0, 0.3333, 0.2699], ["O", 0.7062, 0.0507, 0.7094], ["N", 0.1797, 0.8551, 0.9592], ["O", 0.6882, 0.3469, 0.9636], ["O", 0.5022, 0.0871, 0.8435], ["Hf", 0.51, 0.8704, 0.696], ["Hf", 0.8356, 0.3082, 0.9355], ["N", 0.8309, 0.6506, 0.9597], ["Hf", 0.9348, 0.1275, 0.6963], ["Ta", 0.3323, 0.7271, 0.8755], ["O", 0.3304, 0.1984, 0.7417], ["O", 0.9542, 0.6482, 0.843], ["Hf", 0.0094, 0.7569, 0.701], ["O", 0.7719, 0.8388, 0.8954], ["O", 0.0382, 0.4419, 0.8077], ["O", 0.1539, 0.3436, 0.8507], ["O", 0.8235, 0.1732, 0.6621], ["O", 0.0679, 0.9161, 0.8466], ["O", 0.5491, 0.5347, 0.8675], ["O", 0.8295, 0.5844, 0.7911], ["O", 0.3351, 0.1943, 0.6677], ["Ta", 0.6141, 0.5449, 0.8228], ["N", 0.504, 0.5092, 0.957], ["O", 0.4622, 0.7158, 0.8428], ["Ta", 0.9014, 0.756, 0.8745], ["O", 0.2339, 0.518, 0.7281], ["O", 0.845, 0.1632, 0.9641], ["O", 0.3006, 0.5998, 0.7838], ["N", 0.3168, 0.3073, 0.9102], ["O", 0.6658, 0.4184, 0.8381], ["O", 0.3237, 0.2046, 0.8446], ["O", 0.633, 0.6562, 0.7795], ["Hf", 0.0127, 0.6881, 0.9338], ["O", 0.1278, 0.2053, 0.7184], ["O", 0.3658, 0.8387, 0.7335], ["Hf", 0.2856, 0.004, 0.8587], ["N", 0.8202, 0.6742, 0.669], ["O", 0.0012, 0.5141, 0.664], ["O", 0.5408, 0.3869, 0.7856], ["N", 0.347, 0.0419, 0.9031], ["N", 0.452, 0.0793, 0.7808], ["Hf", 0.3284, 0.3196, 0.6995], ["Ta", 0.1487, 0.5067, 0.6892], ["Ta", 0.3471, 0.4004, 0.8721], ["O", 0.7406, 0.3798, 0.7287], ["N", 0.8367, 0.5951, 0.9007], ["O", 0.3243, 0.1682, 0.9631], ["O", 0.7085, 0.0009, 0.8424], ["O", 0.6692, 0.3018, 0.9091], ["O", 0.5357, 0.475, 0.7189], ["O", 0.8037, 0.6905, 0.7272], ["O", 0.1435, 0.8315, 0.6661], ["O", 0.9109, 0.8874, 0.7807], ["Hf", 0.0098, 0.797, 0.8061], ["O", 0.0276, 0.1136, 0.9044], ["O", 0.8153, 0.2745, 0.8557], ["Ta", 0.727, 0.8392, 0.7601], ["O", 0.1693, 0.3451, 0.9623], ["O", 0.9904, 0.5022, 0.961], ["Hf", 0.1932, 0.0865, 0.9274], ["N", 0.1685, 0.2559, 0.7842], ["Ta", 0.1997, 0.4178, 0.8068], ["Hf", 0.3587, 0.8959, 0.9327], ["O", 0.4971, 0.5049, 0.6654], ["Hf", 0.9675, 0.241, 0.8798], ["Ta", 0.727, 0.2435, 0.6999], ["Hf", 0.6721, 0.4904, 0.9336], ["Ta", 0.655, 0.6498, 0.6926], ["O", 0.5153, 0.1179, 0.7149], ["O", 0.1983, 0.715, 0.9077], ["Hf", 0.8566, 0.4349, 0.8243], ["O", 0.0756, 0.6284, 0.7197], ["N", 0.4967, 0.8855, 0.8929], ["Hf", 0.0851, 0.0658, 0.7549], ["O", 0.6883, 0.8543, 0.9617], ["O", 0.1378, 0.9274, 0.7287], ["O", 0.0079, 0.3948, 0.9074], ["O", 0.9333, 0.3159, 0.7088], ["O", 0.6033, 0.7662, 0.7222], ["N", 0.3297, 0.5505, 0.8951], ["O", 0.1266, 0.7326, 0.7793], ["Ta", 0.649, 0.8224, 0.8598], ["O", 0.3955, 0.448, 0.8206], ["Ta", 0.3659, 0.0373, 0.7431], ["Hf", 0.69, 0.4994, 0.7543], ["O", 0.5079, 0.9942, 0.6633], ["Hf", 0.6171, 0.0821, 0.8058], ["Ta", 0.2211, 0.6671, 0.754], ["O", 0.6558, 0.9443, 0.7785], ["Ta", 0.3277, 0.4781, 0.9374], ["O", 0.2588, 0.8082, 0.8465], ["O", 0.641, 0.8092, 0.6661], ["O", 0.9796, 0.0093, 0.6662], ["O", 0.6744, 0.3206, 0.6656], ["O", 0.1835, 0.0089, 0.7894], ["O", 0.0082, 0.0156, 0.961], ["Hf", 0.8371, 0.9906, 0.9322], ["O", 0.7503, 0.2746, 0.7937], ["O", 0.5119, 0.01, 0.9628], ["N", 0.3234, 0.6739, 0.6706], ["N", 0.7592, 0.7471, 0.838], ["Hf", 0.3459, 0.2232, 0.7987], ["N", 0.1705, 0.3528, 0.6692], ["O", 0.336, 0.6569, 0.9596], ["Hf", 0.6202, 0.13, 0.883], ["N", 0.7814, 0.1209, 0.9071], ["O", 0.8875, 0.9849, 0.7322], ["O", 0.0432, 0.8697, 0.9063]]}, "structure_after_r2scan": {"lattice_angstrom": [[9.228, 5.328, 0.0], [-9.228, 5.328, 0.0], [0.0, 0.0, 43.617]], "sites_fractional": [["Si", 0.9967, 0.5019, 0.6272], ["Si", 0.1609, 0.832, 0.6292], ["Si", 0.9941, 0.9995, 0.629], ["Si", 0.1638, 0.3326, 0.629], ["Si", 0.3297, 0.6673, 0.63], ["Si", 0.3306, 0.1683, 0.6302], ["Si", 0.4958, 0.4984, 0.6274], ["Si", 0.6602, 0.8284, 0.6281], ["Si", 0.4995, 0.9983, 0.6268], ["Si", 0.6654, 0.3291, 0.6286], ["Si", 0.8289, 0.6658, 0.6295], ["Si", 0.8287, 0.1661, 0.6257], ["C", 0.1649, 0.6681, 0.6139], ["C", 0.3303, 0.0003, 0.6158], ["C", 0.1638, 0.1656, 0.6148], ["C", 0.3304, 0.5, 0.6144], ["C", 0.4962, 0.83, 0.6137], ["C", 0.4986, 0.332, 0.6149], ["C", 0.6633, 0.6646, 0.6139], ["C", 0.8275, 0.9967, 0.6138], ["C", 0.6629, 0.1656, 0.6123], ["C", 0.8292, 0.4993, 0.6144], ["C", 0.9957, 0.8331, 0.6147], ["C", 0.9984, 0.3343, 0.6136], ["Si", 0.1669, 0.6672, 0.5708], ["Si", 0.3323, 0.0002, 0.5713], ["Si", 0.1663, 0.1665, 0.5712], ["Si", 0.3326, 0.5002, 0.5709], ["Si", 0.4991, 0.832, 0.5705], ["Si", 0.4997, 0.3327, 0.571], ["Si", 0.6663, 0.6664, 0.5706], ["Si", 0.832, 0.9987, 0.5705], ["Si", 0.6659, 0.1666, 0.5699], ["Si", 0.8324, 0.5, 0.5708], ["Si", 0.999, 0.8331, 0.5711], ["Si", 0.0004, 0.3338, 0.5705], ["C", 0.1667, 0.5, 0.5563], ["C", 0.3333, 0.8333, 0.5563], ["C", 0.1667, 1.0, 0.5563], ["C", 0.3333, 0.3333, 0.5563], ["C", 0.5, 0.6667, 0.5563], ["C", 0.5, 0.1667, 0.5563], ["C", 0.6667, 0.5, 0.5563], ["C", 0.8333, 0.8333, 0.5563], ["C", 0.6667, 1.0, 0.5563], ["C", 0.8333, 0.3333, 0.5563], ["C", 0.0, 0.6667, 0.5563], ["C", 0.0, 0.1667, 0.5563], ["Si", 0.1667, 0.5, 0.5128], ["Si", 0.3333, 0.8333, 0.5128], ["Si", 0.1667, 1.0, 0.5128], ["Si", 0.3333, 0.3333, 0.5128], ["Si", 0.5, 0.6667, 0.5128], ["Si", 0.5, 0.1667, 0.5128], ["Si", 0.6667, 0.5, 0.5128], ["Si", 0.8333, 0.8333, 0.5128], ["Si", 0.6667, 1.0, 0.5128], ["Si", 0.8333, 0.3333, 0.5128], ["Si", 0.0, 0.6667, 0.5128], ["Si", 0.0, 0.1667, 0.5128], ["C", 0.1667, 0.6667, 0.4984], ["C", 0.3333, 0.0, 0.4984], ["C", 0.1667, 0.1667, 0.4984], ["C", 0.3333, 0.5, 0.4984], ["C", 0.5, 0.8333, 0.4984], ["C", 0.5, 0.3333, 0.4984], ["C", 0.6667, 0.6667, 0.4984], ["C", 0.8333, 0.0, 0.4984], ["C", 0.6667, 0.1667, 0.4984], ["C", 0.8333, 0.5, 0.4984], ["C", 0.0, 0.8333, 0.4984], ["C", 0.0, 0.3333, 0.4984], ["Si", 0.1667, 0.6667, 0.4551], ["Si", 0.3333, 0.0, 0.4551], ["Si", 0.1667, 0.1667, 0.4551], ["Si", 0.3333, 0.5, 0.4551], ["Si", 0.5, 0.8333, 0.4551], ["Si", 0.5, 0.3333, 0.4551], ["Si", 0.6667, 0.6667, 0.4551], ["Si", 0.8333, 0.0, 0.4551], ["Si", 0.6667, 0.1667, 0.4551], ["Si", 0.8333, 0.5, 0.4551], ["Si", 0.0, 0.8333, 0.4551], ["Si", 0.0, 0.3333, 0.4551], ["C", 1.0, 0.5, 0.4408], ["C", 0.1667, 0.8333, 0.4408], ["C", 0.0, 0.0, 0.4408], ["C", 0.1667, 0.3333, 0.4408], ["C", 0.3333, 0.6667, 0.4408], ["C", 0.3333, 0.1667, 0.4408], ["C", 0.5, 0.5, 0.4408], ["C", 0.6667, 0.8333, 0.4408], ["C", 0.5, 1.0, 0.4408], ["C", 0.6667, 0.3333, 0.4408], ["C", 0.8333, 0.6667, 0.4408], ["C", 0.8333, 0.1667, 0.4408], ["Si", 1.0, 0.5, 0.3974], ["Si", 0.1667, 0.8333, 0.3974], ["Si", 0.0, 0.0, 0.3974], ["Si", 0.1667, 0.3333, 0.3974], ["Si", 0.3333, 0.6667, 0.3974], ["Si", 0.3333, 0.1667, 0.3974], ["Si", 0.5, 0.5, 0.3974], ["Si", 0.6667, 0.8333, 0.3974], ["Si", 0.5, 1.0, 0.3974], ["Si", 0.6667, 0.3333, 0.3974], ["Si", 0.8333, 0.6667, 0.3974], ["Si", 0.8333, 0.1667, 0.3974], ["C", 0.1667, 0.6667, 0.3829], ["C", 0.3333, 0.0, 0.3829], ["C", 0.1667, 0.1667, 0.3829], ["C", 0.3333, 0.5, 0.3829], ["C", 0.5, 0.8333, 0.3829], ["C", 0.5, 0.3333, 0.3829], ["C", 0.6667, 0.6667, 0.3829], ["C", 0.8333, 0.0, 0.3829], ["C", 0.6667, 0.1667, 0.3829], ["C", 0.8333, 0.5, 0.3829], ["C", 0.0, 0.8333, 0.3829], ["C", 0.0, 0.3333, 0.3829], ["H", 0.1667, 0.6667, 0.3584], ["H", 0.3333, 0.0, 0.3584], ["H", 0.1667, 0.1667, 0.3584], ["H", 0.3333, 0.5, 0.3584], ["H", 0.5, 0.8333, 0.3584], ["H", 0.5, 0.3333, 0.3584], ["H", 0.6667, 0.6667, 0.3584], ["H", 0.8333, 0.0, 0.3584], ["H", 0.6667, 0.1667, 0.3584], ["H", 0.8333, 0.5, 0.3584], ["H", 0.0, 0.8333, 0.3584], ["H", 0.0, 0.3333, 0.3584], ["Si", 0.0006, 0.5008, 0.9994], ["Si", 0.1727, 0.8386, 0.9983], ["Si", 0.0037, 0.0004, 0.9999], ["Si", 0.1673, 0.3328, 0.0014], ["Si", 0.3365, 0.665, 0.9983], ["Si", 0.3349, 0.1658, 0.0008], ["Si", 0.5042, 0.5014, 0.9984], ["Si", 0.6704, 0.8341, 0.9993], ["Si", 0.5046, 0.0014, 0.0008], ["Si", 0.6719, 0.3357, 0.0016], ["Si", 0.8353, 0.6648, 0.9983], ["Si", 0.8376, 0.1649, 0.0021], ["C", 0.1698, 0.6677, 0.0125], ["C", 0.3374, 0.0011, 0.0148], ["C", 0.1679, 0.1669, 0.0148], ["C", 0.3364, 0.4999, 0.0138], ["C", 0.502, 0.832, 0.0137], ["C", 0.503, 0.3345, 0.0137], ["C", 0.6693, 0.6669, 0.0134], ["C", 0.8369, 0.999, 0.0149], ["C", 0.6709, 0.1678, 0.0147], ["C", 0.837, 0.5015, 0.0151], ["C", 0.0028, 0.8335, 0.0132], ["C", 0.0021, 0.3354, 0.0146], ["Si", 0.1672, 0.667, 0.0568], ["Si", 0.3336, 0.9996, 0.0577], ["Si", 0.1664, 0.1663, 0.0579], ["Si", 0.3344, 0.5005, 0.0574], ["Si", 0.4998, 0.8323, 0.0573], ["Si", 0.5005, 0.3339, 0.0575], ["Si", 0.667, 0.6664, 0.0571], ["Si", 0.834, 0.9993, 0.0579], ["Si", 0.6671, 0.1668, 0.058], ["Si", 0.8343, 0.5007, 0.0578], ["Si", 0.0003, 0.8331, 0.057], ["Si", 0.0003, 0.3341, 0.0579], ["C", 0.1667, 0.5, 0.072], ["C", 0.3333, 0.8333, 0.072], ["C", 0.1667, 1.0, 0.072], ["C", 0.3333, 0.3333, 0.072], ["C", 0.5, 0.6667, 0.072], ["C", 0.5, 0.1667, 0.072], ["C", 0.6667, 0.5, 0.072], ["C", 0.8333, 0.8333, 0.072], ["C", 0.6667, 1.0, 0.072], ["C", 0.8333, 0.3333, 0.072], ["C", 0.0, 0.6667, 0.072], ["C", 0.0, 0.1667, 0.072], ["Si", 0.1667, 0.5, 0.1155], ["Si", 0.3333, 0.8333, 0.1155], ["Si", 0.1667, 1.0, 0.1155], ["Si", 0.3333, 0.3333, 0.1155], ["Si", 0.5, 0.6667, 0.1155], ["Si", 0.5, 0.1667, 0.1155], ["Si", 0.6667, 0.5, 0.1155], ["Si", 0.8333, 0.8333, 0.1155], ["Si", 0.6667, 1.0, 0.1155], ["Si", 0.8333, 0.3333, 0.1155], ["Si", 0.0, 0.6667, 0.1155], ["Si", 0.0, 0.1667, 0.1155], ["C", 0.1667, 0.6667, 0.1299], ["C", 0.3333, 0.0, 0.1299], ["C", 0.1667, 0.1667, 0.1299], ["C", 0.3333, 0.5, 0.1299], ["C", 0.5, 0.8333, 0.1299], ["C", 0.5, 0.3333, 0.1299], ["C", 0.6667, 0.6667, 0.1299], ["C", 0.8333, 0.0, 0.1299], ["C", 0.6667, 0.1667, 0.1299], ["C", 0.8333, 0.5, 0.1299], ["C", 0.0, 0.8333, 0.1299], ["C", 0.0, 0.3333, 0.1299], ["Si", 0.1667, 0.6667, 0.1732], ["Si", 0.3333, 0.0, 0.1732], ["Si", 0.1667, 0.1667, 0.1732], ["Si", 0.3333, 0.5, 0.1732], ["Si", 0.5, 0.8333, 0.1732], ["Si", 0.5, 0.3333, 0.1732], ["Si", 0.6667, 0.6667, 0.1732], ["Si", 0.8333, 0.0, 0.1732], ["Si", 0.6667, 0.1667, 0.1732], ["Si", 0.8333, 0.5, 0.1732], ["Si", 0.0, 0.8333, 0.1732], ["Si", 0.0, 0.3333, 0.1732], ["C", 1.0, 0.5, 0.1875], ["C", 0.1667, 0.8333, 0.1875], ["C", 0.0, 0.0, 0.1875], ["C", 0.1667, 0.3333, 0.1875], ["C", 0.3333, 0.6667, 0.1875], ["C", 0.3333, 0.1667, 0.1875], ["C", 0.5, 0.5, 0.1875], ["C", 0.6667, 0.8333, 0.1875], ["C", 0.5, 1.0, 0.1875], ["C", 0.6667, 0.3333, 0.1875], ["C", 0.8333, 0.6667, 0.1875], ["C", 0.8333, 0.1667, 0.1875], ["Si", 1.0, 0.5, 0.2309], ["Si", 0.1667, 0.8333, 0.2309], ["Si", 0.0, 0.0, 0.2309], ["Si", 0.1667, 0.3333, 0.2309], ["Si", 0.3333, 0.6667, 0.2309], ["Si", 0.3333, 0.1667, 0.2309], ["Si", 0.5, 0.5, 0.2309], ["Si", 0.6667, 0.8333, 0.2309], ["Si", 0.5, 1.0, 0.2309], ["Si", 0.6667, 0.3333, 0.2309], ["Si", 0.8333, 0.6667, 0.2309], ["Si", 0.8333, 0.1667, 0.2309], ["C", 0.1667, 0.6667, 0.2454], ["C", 0.3333, 0.0, 0.2454], ["C", 0.1667, 0.1667, 0.2454], ["C", 0.3333, 0.5, 0.2454], ["C", 0.5, 0.8333, 0.2454], ["C", 0.5, 0.3333, 0.2454], ["C", 0.6667, 0.6667, 0.2454], ["C", 0.8333, 0.0, 0.2454], ["C", 0.6667, 0.1667, 0.2454], ["C", 0.8333, 0.5, 0.2454], ["C", 0.0, 0.8333, 0.2454], ["C", 0.0, 0.3333, 0.2454], ["H", 0.1667, 0.6667, 0.2699], ["H", 0.3333, 0.0, 0.2699], ["H", 0.1667, 0.1667, 0.2699], ["H", 0.3333, 0.5, 0.2699], ["H", 0.5, 0.8333, 0.2699], ["H", 0.5, 0.3333, 0.2699], ["H", 0.6667, 0.6667, 0.2699], ["H", 0.8333, 0.0, 0.2699], ["H", 0.6667, 0.1667, 0.2699], ["H", 0.8333, 0.5, 0.2699], ["H", 0.0, 0.8333, 0.2699], ["H", 0.0, 0.3333, 0.2699], ["O", 0.7117, 0.0371, 0.7095], ["N", 0.1822, 0.8494, 0.9585], ["O", 0.6856, 0.3445, 0.9637], ["O", 0.4914, 0.0558, 0.8446], ["Hf", 0.5138, 0.8696, 0.6972], ["Hf", 0.832, 0.3024, 0.9349], ["N", 0.8333, 0.6466, 0.9591], ["Hf", 0.9362, 0.1205, 0.6966], ["Ta", 0.3312, 0.7006, 0.8759], ["O", 0.3302, 0.1736, 0.7402], ["O", 0.95, 0.6296, 0.8411], ["Hf", 0.0047, 0.7293, 0.7], ["O", 0.7768, 0.8305, 0.8976], ["O", 0.0275, 0.41, 0.8089], ["O", 0.1378, 0.3083, 0.8516], ["O", 0.8231, 0.1676, 0.6626], ["O", 0.0644, 0.8928, 0.8434], ["O", 0.532, 0.4866, 0.8708], ["O", 0.8508, 0.5663, 0.7861], ["O", 0.3335, 0.1889, 0.668], ["Ta", 0.593, 0.5321, 0.8255], ["N", 0.5026, 0.5004, 0.9576], ["O", 0.4707, 0.6915, 0.845], ["Ta", 0.9021, 0.7396, 0.8718], ["O", 0.2457, 0.4979, 0.7258], ["O", 0.8464, 0.162, 0.9643], ["O", 0.2933, 0.5596, 0.7839], ["N", 0.3091, 0.2861, 0.9132], ["O", 0.6639, 0.4148, 0.8353], ["O", 0.3154, 0.1727, 0.8457], ["O", 0.6379, 0.6438, 0.7825], ["Hf", 0.0154, 0.6811, 0.9329], ["O", 0.1269, 0.1926, 0.7193], ["O", 0.3701, 0.8151, 0.7361], ["Hf", 0.274, 0.9723, 0.8608], ["N", 0.8177, 0.6656, 0.6695], ["O", 0.0017, 0.5138, 0.665], ["O", 0.5281, 0.3737, 0.7859], ["N", 0.3621, 0.0288, 0.904], ["N", 0.452, 0.0643, 0.7822], ["Hf", 0.3263, 0.3114, 0.7003], ["Ta", 0.1538, 0.5009, 0.6883], ["Ta", 0.3301, 0.365, 0.8737], ["O", 0.7182, 0.3509, 0.7293], ["N", 0.8434, 0.5872, 0.9007], ["O", 0.3199, 0.1574, 0.964], ["O", 0.7263, 0.9968, 0.8433], ["O", 0.6644, 0.3, 0.9094], ["O", 0.5321, 0.4648, 0.7195], ["O", 0.7973, 0.6742, 0.7281], ["O", 0.1426, 0.823, 0.6667], ["O", 0.9128, 0.8678, 0.7809], ["Hf", 0.0161, 0.7734, 0.8028], ["O", 0.0185, 0.1024, 0.9051], ["O", 0.7956, 0.2607, 0.8556], ["Ta", 0.7293, 0.8233, 0.7604], ["O", 0.1656, 0.3389, 0.9633], ["O", 0.9896, 0.4955, 0.9608], ["Hf", 0.1904, 0.0674, 0.9289], ["N", 0.1627, 0.2205, 0.7856], ["Ta", 0.1865, 0.3817, 0.8074], ["Hf", 0.3632, 0.8747, 0.9337], ["O", 0.4949, 0.4995, 0.6659], ["Hf", 0.9458, 0.218, 0.8782], ["Ta", 0.7199, 0.225, 0.6995], ["Hf", 0.6711, 0.4872, 0.933], ["Ta", 0.6518, 0.64, 0.6931], ["O", 0.5077, 0.0764, 0.7162], ["O", 0.2006, 0.6968, 0.9084], ["Hf", 0.8497, 0.4178, 0.8223], ["O", 0.08, 0.6076, 0.721], ["N", 0.4992, 0.8566, 0.8937], ["Hf", 0.0834, 0.044, 0.7537], ["O", 0.6861, 0.8484, 0.9622], ["O", 0.1272, 0.8967, 0.7287], ["O", 0.995, 0.3776, 0.9051], ["O", 0.924, 0.3025, 0.7099], ["O", 0.601, 0.7538, 0.7233], ["N", 0.3166, 0.5207, 0.8953], ["O", 0.1468, 0.7154, 0.7804], ["Ta", 0.6515, 0.8242, 0.8639], ["O", 0.3775, 0.4191, 0.8236], ["Ta", 0.3566, 0.009, 0.7451], ["Hf", 0.684, 0.4808, 0.7552], ["O", 0.5142, 0.9921, 0.6637], ["Hf", 0.6157, 0.0647, 0.8066], ["Ta", 0.2254, 0.6386, 0.7538], ["O", 0.6605, 0.9285, 0.7801], ["Ta", 0.3238, 0.4612, 0.9379], ["O", 0.257, 0.7818, 0.8476], ["O", 0.6401, 0.8023, 0.6669], ["O", 0.9794, 0.0051, 0.6662], ["O", 0.6727, 0.3136, 0.6662], ["O", 0.1886, 0.9828, 0.7861], ["O", 0.0079, 0.0072, 0.9614], ["Hf", 0.8344, 0.9858, 0.9329], ["O", 0.7414, 0.255, 0.793], ["O", 0.5096, 0.0012, 0.9635], ["N", 0.3224, 0.6668, 0.6704], ["N", 0.7438, 0.7229, 0.8427], ["Hf", 0.3453, 0.1965, 0.7996], ["N", 0.1642, 0.3406, 0.6691], ["O", 0.3386, 0.6533, 0.9599], ["Hf", 0.6027, 0.1223, 0.8849], ["N", 0.7645, 0.1076, 0.908], ["O", 0.886, 0.9721, 0.7328], ["O", 0.0615, 0.8632, 0.9021]]}, "definitions": "The barrier for holes is the channel's valence edge less the insulator's, and that for electrons is the insulator's conduction edge less the channel's. By our own rule, the glass's valence edge passes over one filled level for every 20 anions, which in oxides usually puts it 0.2 to 0.7 eV under the highest, and with nitrogen can put it further. Its conduction edge passes over up to as many empty levels that are spread over fewer than ten atoms.", "run_times": ["r²SCAN and HSE06 on the channel's crystal (8 atoms): 8 s on 16 vCPUs (Intel Xeon).", "melt, quench and vibrations of the glass with PET-MAD, 6 runs (105 atoms): 823 to 2,530 s each on 4 vCPUs (AMD EPYC, Intel Xeon).", "r²SCAN relaxation of the glass in the DFT code, 6 runs (105 atoms): 211 to 1,931 s each on 16 vCPUs (AMD EPYC, Intel Xeon).", "levels of the glass in the DFT code, once with HSE06 and twice with dielectric-dependent PBE0, 6 runs (105 atoms): 334 to 1,585 s each on 16 vCPUs (AMD EPYC, Intel Xeon).", "melt and quench of the insulator on the channel with PET-MAD, 10 runs (275 atoms): 634 to 3,030 s each on 16 vCPUs (AMD EPYC, Intel Xeon).", "r²SCAN relaxation of the stack in the DFT code, 10 runs (371 atoms): 247 to 901 s each on 16 vCPUs (AMD EPYC, Intel Xeon)."]}